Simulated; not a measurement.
{"formula": "Y2PdPt", "space_group": "P2_1/m", "property": "Bader charges", "method": {"name": "r²SCAN, with Bader's analysis of the density", "program": "our DFT code", "known_error": "In our tests on over 100 crystals, our DFT code's and VASP's mean charges of an element differed by 0.01 e in the median, and by about 0.3 e at most, in perchlorates, where our DFT code's match a calculation with all the electrons."}, "notes": ["A Bader charge is not an oxidation state: in a salt it's usually smaller, and in an alloy it also counts how the atoms share the space.", "Our own script averages the atoms' charges, and gives any maximum of the density on a bond between two like atoms of a non-metal or metalloid to those atoms.", "Electrons between the atoms, as in an electride, count as an atom's unless the density has a maximum there.", "The values leave out spin–orbit coupling."], "structure": {"cell": {"a": 5.553, "b": 4.543, "c": 7.028, "beta": 89.98}, "sites": [["Y", "2e", 0.143, 0.25, 0.1786], ["Y", "2e", 0.3592, 0.25, 0.6881], ["Pd", "2e", 0.8505, 0.25, 0.539], ["Pt", "2e", 0.6566, 0.25, 0.044]], "relaxed_in": "r²SCAN", "starting_structure": "a calculated one from the Open Quantum Materials Database"}, "values": {"mean_charges_e": {"Y": 1.69, "Pd": -1.55, "Pt": -1.84}, "mean_basin_volumes_Å3": {"Y": 15.7, "Pd": 27.8, "Pt": 29.4}}, "ground_state": {"method": "r²SCAN", "program": "our DFT code", "energy_above_hull_meV_per_atom": 1, "magnetic_order": "none"}, "run_times": {"this_property": ["Our DFT code, r²SCAN single point with Bader charges (8 atoms, 480 k-points): 20 s on 16 vCPUs (Intel Xeon)."]}}